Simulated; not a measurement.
{"formula": "ErV2Al20", "space_group": "Fd-3m", "property": "relaxed structure and formation energy", "method": {"name": "r²SCAN", "program": "our DFT code", "known_error": "On compounds of trivalent lanthanides with 4f in the core in our tests, it missed measured volumes by 1.5% and five formation enthalpies by 0.1 eV per atom on average. Its competing phases and elements may have used any of our builds. Put on one zero, their energies agreed within 0.13 meV per atom in nine of ten, but about one magnetic run in fifty ended in another state."}, "notes": ["A learned potential took the relaxation's first steps, and DFT finished it. No distortion of lower symmetry was looked for, except any that an order of spins or orbitals brings, so the crystal may be unstable against one.", "The hull is built from a list of measured and predicted phases of these elements, in the same method. Most of those were relaxed by a learned potential and then loosely by DFT, which in a few left the potential's cell as it was.", "The states at the Fermi level are averaged over about 0.1 eV.", "A label such as Al1 counts that element's sites, in the structure's order.", "Our list of phases has no other structure of this formula, so none was compared.", "Er is calculated as trivalent, with its 4f electrons held in the core, so their moment and levels are left out. Its PAW file is pslibrary's, regenerated with an added f projector that was set by agreement with VASP.", "Holding 4f in the core leaves false steps in formation energy from one lanthanide to the next. The energy above the hull mostly cancels these steps. A frozen 4f shell overstates the lanthanides' contraction."], "structure": {"origin_choice": 2, "cell": {"a": 14.377}, "sites": [["Er", "8a", 0.125, 0.125, 0.125], ["V", "16d", 0.5, 0.5, 0.5], ["Al", "16c", 0, 0, 0], ["Al", "48f", 0.4867, 0.125, 0.125], ["Al", "96g", 0.059, 0.059, 0.3253]], "relaxed_in": "r²SCAN", "before_relaxation": {"source": "a measured one from the Crystallography Open Database", "space_group": "Fd-3m", "origin_choice": 2, "cell": {"a": 14.517}, "sites": [["Er", "8a", 0.125, 0.125, 0.125], ["V", "16d", 0.5, 0.5, 0.5], ["Al", "16c", 0, 0, 0], ["Al", "48f", 0.4871, 0.125, 0.125], ["Al", "96g", 0.0596, 0.0596, 0.324]]}}, "values": {"formation_energy_eV_per_atom": -0.208, "energy_above_hull_meV_per_atom": 0, "band_gap_eV": 0.0, "states_at_fermi_level_per_eV_per_atom": 0.34, "unenhanced_sommerfeld_coefficient_mJ_per_K2_per_mol_of_atoms": 0.81, "density_g_per_cm3": 3.62, "volume_Å3_per_atom": 16.15, "magnetic_order_without_4f_moments": "none", "dimensions_of_bonding": 3, "is_polar": false, "nearest_neighbours_Å": {"V–Al": 2.55, "Al–Al": 2.68, "Er–Al": 3.11}, "neighbours": {"Er": "16 Al (4 at 3.11 and 12 at 3.18 Å)", "V": "12 Al (6 at 2.55 and 6 at 2.78 Å) [icosahedron]", "Al1": "12 Al at 3.07 Å and 2 Er at 3.11 Å", "Al2": "2 V at 2.55 Å and 10 Al (2 at 2.68, 4 at 2.81 and 4 at 2.82 Å)", "Al3": "10 Al at 2.68 to 3.07 Å, 1 V at 2.78 Å and 1 Er at 3.18 Å"}, "lowest_mixture_of_other_formulas": [{"formula": "Al", "share_of_atoms": 0.478}, {"formula": "VAl3", "space_group": "I4/mmm", "share_of_atoms": 0.348, "formation_energy_eV_per_atom": -0.336, "structure_is_from": "the Materials Project"}, {"formula": "ErAl3", "space_group": "R-3m", "share_of_atoms": 0.174, "formation_energy_eV_per_atom": -0.462, "structure_is_from": "the Materials Project"}], "energy_above_that_mixture_meV_per_atom": -10}, "measured": ["Measured at an unlisted temperature: a = 14.517 Å (Winiarski and Klimczuk, Journal of Solid State Chemistry, 2016; COD 1544263). The relaxed volume is 2.9% smaller. In the measured cell, the relaxed fractional coordinates put every atom within 0.03 Å of its measured place.", "Measured: volume 16.63 Å³/atom (diffraction)."], "notes_on_the_results": {"notes": ["The formation energy is relative to hcp Er (taken without spin, though weak 5d moments would lower that metal by about 20 meV per atom in r²SCAN with 4f frozen), bcc V and fcc Al.", "The relaxed crystal is itself among the listed phases, and the Materials Project or the COD lists a sample in its space group.", "No lower state came from starting with parallel or opposed spins."]}, "run_times": {"relaxation_and_ground_state": ["The learned potential PET-OMat, first guess at the structure, which DFT may not use (46 atoms): 14 s on 4 vCPUs (AMD EPYC).", "Our DFT code, r²SCAN single point (46 atoms, 16 k-points, spin-polarised): 26 s on 4 vCPUs (AMD EPYC).", "Our DFT code, r²SCAN single point, 6 runs: from 8 s (46 atoms, 4×4×4 k-mesh, light settings) to 58 s (92 atoms, 32 k-points, spin-polarised, light settings) on 16 vCPUs (AMD EPYC), summing to 2.2 min.", "Our DFT code, r²SCAN relaxation (46 atoms, 4×4×4 k-mesh, 5 steps): 19 s on 16 vCPUs (AMD EPYC).", "Our DFT code, r²SCAN single point with band energies (46 atoms, 4×4×4 k-mesh, bands at 32 k-points): 19 s on 16 vCPUs (AMD EPYC).", "Together these used 48 vCPU-minutes."]}}